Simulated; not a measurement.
{"material": "amorphous SiO₂/largely crystalline HfO₂ with an oxide layer of Lu, at 3.6×10¹⁴ cations/cm²", "family": "thinner and thicker dipole layers between amorphous silica and largely crystalline hafnia", "design": {"dopant": "Lu", "codopant": null, "share": 50, "cations": 4}, "added_cations_1e14_per_cm2": {"Lu": 3.63}, "method": "Learned potentials made this structure. NEP89 quenched the two films, and PET-MAD relaxed them, and then, with every mass set to 25 u, melted the middle of the stack at 5000 K, held it at 3200 K for 4.5 ps, cooled it to 1400 K in 9 ps and then to 100 K, and relaxed it. r²SCAN at 500 eV (PAW, Γ point, dipole correction) then relaxed it for up to 12 steps, towards 0.12 eV/Å. Atoms tagged 0 stayed where the potentials put them, and those tagged 2 moved as one body. The undoped stacks' and crystalline oxides' values were calculated beforehand in the DFT code, with the same PAW files. A threshold shift is the vacuum step of a blank, which is the same stack with a layer of HfO₂, less this stack's. The blank's layer has as many cations as this one. What HSE06 adds to the blank is taken from a blank with eight. No cell was tested for whether bonds still join the silica to the hafnia.", "check_against_measurements": "At this dose the method failed its check. With La, Al and Y, mean shifts from the blank were 0.165 V off, where predicting no shift gives 0.166, though the three came out in the measured order. From the stack with no layer, which wasn't the check's zero, they were 0.05 V off. The measured values were interpolated or scaled from other doses, and the other elements and quantities are unchecked at this one. No measured shift was compared for Lu.", "limits": "There is no silicon channel, gate metal or fixed charge, and the layer was put at the interface by hand. The potentials have no explicit long-range electrostatics. PET-MAD's energies favour large dipoles more than r²SCAN's do, so it probably exaggerates differences between layers. The slab's free faces can set its gap. The melt's height is fixed by an assumed volume for each oxide, which the added thickness mostly repeats.", "note": "This is one small glass. Its step scatters from glass to glass by 0.6 to 1.2 V, depending on the layer, so only the mean of many is a prediction. A state's shares are as the DFT code divides it among the atoms, and another division would give other shares.", "zero_of_the_shifts": "The blank only adds HfO₂ to HfO₂, which should shift nothing, yet its vacuum step lies 0.21 ± 0.05 V from that of the stack with no layer, for an unknown cause. So the zero of these shifts is unsure by about that much, and those from the blank were mostly more negative than the measured ones. This layer's mean shift is negative from the blank and positive from the stack with no layer, so the calculation doesn't show which way it moves a threshold.", "threshold_shift_of_all_cells_V": {"mean": -0.047, "standard_error": 0.087, "cells": 128, "mean_from_the_stack_with_no_layer": 0.166}, "r2SCAN": {"vacuum_step_hafnia_less_silica_eV": -0.402, "slab_gap_eV": 4.302, "highest_filled_state_shares": {"O": 0.95, "Si": 0.0, "Hf": 0.04, "Lu": 0.0}, "lowest_empty_state_shares": {"O": 0.61, "Si": 0.29, "Hf": 0.02, "Lu": 0.08}, "threshold_shift_V": -1.194, "largest_force_left_eV_per_angstrom": 0.053, "dopants": {"Lu": {"effective_coordination_number": 4.82, "oxygen_bond_angstrom": 2.199, "share_of_its_oxygens_on_Si": 0.53, "share_of_its_oxygens_on_Hf": 0.74}}, "Si_O_Si_bridges": 40, "oxygens_on_one_Si": 16, "O_O_bonds": 0}, "structure_from_the_learned_potentials": {"cell_angstrom": [10.5, 10.5, 28.0], "elements": "O O Si O O O O O O Si Si O Si Si Si O O O Si O O O Si O O O Si Si O O Si O O O Si O Si O O Si O O O O O Si O Si O Si Si O O Si Si Si O O O O O Si O O O O Si Si O O O O Hf O O Hf Hf O O Hf O O O Hf O O O O O O O O O Hf O O O Hf Hf O O Hf O Hf O O Hf O Hf O Hf O O O Hf O Hf Hf O O O O O Hf Hf O Hf Hf Hf Hf O O O O O O Hf O O O O Hf O O Lu O O O Lu Lu O O O Lu", "tags": "0111101110000010111110111110000101101110001000100110001101101110110101012112212111112221121122221122211112222121211112222211211211111122112222221111111111", "positions_angstrom": [[4.499, 5.243, 8.215], [1.712, 2.596, 10.069], [6.443, 4.814, 14.395], [9.42, 9.896, 15.279], [9.001, 1.888, 14.85], [5.368, 9.921, 8.045], [1.463, 6.825, 12.45], [4.18, 8.673, 14.811], [0.074, 5.596, 10.533], [0.792, 3.009, 8.866], [7.914, 2.068, 6.591], [8.447, 5.785, 8.725], [2.76, 0.124, 5.851], [0.438, 2.083, 6.081], [9.248, 4.919, 9.92], [2.792, 8.955, 5.438], [0.59, 2.109, 13.491], [0.547, 8.052, 10.311], [1.286, 6.656, 10.88], [8.083, 4.81, 11.095], [7.091, 9.69, 11.822], [0.823, 3.657, 5.696], [6.714, 5.663, 11.589], [3.352, 9.683, 9.825], [3.391, 9.917, 17.104], [8.194, 1.642, 11.949], [2.932, 2.827, 11.097], [3.788, 9.513, 8.239], [1.086, 4.467, 8.147], [6.609, 2.054, 5.586], [2.963, 7.455, 6.268], [5.512, 5.915, 10.517], [4.731, 3.863, 5.961], [6.492, 0.888, 10.014], [4.131, 5.343, 9.809], [4.02, 1.155, 5.432], [1.413, 3.533, 13.705], [7.303, 7.067, 12.16], [6.124, 4.742, 12.773], [8.201, 5.135, 7.268], [9.337, 1.757, 5.838], [6.716, 5.608, 6.699], [1.432, 8.928, 14.42], [8.079, 3.522, 7.295], [2.84, 0.066, 7.47], [6.01, 0.874, 8.461], [3.982, 3.803, 10.359], [5.057, 2.26, 6.119], [9.622, 5.495, 6.497], [7.749, 0.44, 11.008], [2.77, 10.273, 11.231], [3.342, 8.028, 7.745], [1.396, 0.926, 5.391], [5.08, 5.308, 6.686], [2.97, 9.44, 14.09], [7.738, 8.531, 12.717], [7.493, 1.018, 7.782], [9.143, 10.177, 10.403], [3.38, 1.302, 11.429], [1.676, 6.366, 6.285], [2.733, 6.17, 10.162], [2.101, 9.187, 17.714], [9.785, 3.406, 9.526], [4.261, 6.503, 5.888], [3.315, 9.425, 12.484], [9.471, 8.588, 12.488], [0.707, 5.04, 6.635], [10.322, 9.283, 11.108], [0.707, 1.94, 7.663], [2.546, 3.543, 12.498], [5.08, 1.998, 7.732], [5.475, 3.732, 15.122], [9.06, 4.729, 21.07], [3.78, 4.735, 17.115], [5.822, 0.885, 14.287], [3.808, 2.142, 22.176], [7.308, 2.143, 22.178], [0.628, 1.843, 16.53], [5.557, 6.091, 22.551], [0.497, 0.606, 14.979], [2.05, 2.149, 18.625], [5.586, 2.246, 18.74], [10.326, 7.174, 16.328], [9.1, 8.716, 17.087], [0.304, 8.865, 20.794], [9.061, 3.287, 22.6], [3.808, 8.865, 20.791], [5.995, 6.285, 14.875], [9.115, 4.973, 18.901], [3.812, 6.143, 20.592], [8.011, 4.393, 14.512], [2.638, 0.514, 14.518], [7.302, 8.864, 20.793], [9.053, 9.977, 21.077], [7.306, 6.145, 20.592], [9.054, 0.843, 22.55], [1.989, 5.046, 18.864], [0.246, 6.138, 18.219], [5.556, 9.981, 21.08], [7.313, 3.614, 20.784], [2.057, 3.284, 22.594], [0.249, 1.013, 18.457], [4.949, 7.432, 17.473], [5.552, 3.606, 17.268], [9.238, 7.456, 18.695], [0.309, 6.145, 20.591], [5.561, 4.731, 21.069], [5.557, 0.846, 22.557], [0.305, 7.388, 22.18], [9.054, 10.136, 18.802], [3.807, 7.389, 22.18], [3.945, 2.165, 16.768], [9.052, 8.533, 22.605], [5.578, 5.136, 18.927], [7.499, 0.522, 15.129], [2.042, 10.134, 19.069], [7.511, 6.139, 18.44], [0.307, 2.142, 22.174], [2.056, 6.089, 22.547], [3.811, 3.613, 20.782], [2.056, 0.842, 22.547], [0.304, 0.894, 20.591], [7.286, 8.803, 14.247], [7.225, 0.879, 18.415], [7.303, 7.389, 22.181], [0.341, 4.534, 16.913], [2.084, 3.524, 17.135], [2.056, 9.976, 21.075], [5.828, 7.995, 15.76], [3.786, 6.228, 18.458], [2.09, 7.59, 18.062], [0.658, 9.764, 17.129], [9.077, 2.103, 18.321], [7.042, 1.983, 16.646], [3.814, 0.894, 20.593], [2.056, 8.532, 22.603], [3.899, 0.917, 18.456], [7.23, 9.924, 16.821], [7.304, 0.895, 20.594], [0.309, 3.614, 20.78], [5.554, 8.536, 22.609], [2.06, 4.728, 21.069], [9.057, 6.091, 22.549], [5.559, 3.289, 22.595], [0.265, 7.188, 14.12], [7.284, 4.641, 17.103], [5.544, 10.245, 18.973], [7.542, 7.407, 16.856], [4.167, 2.054, 14.64], [8.948, 3.385, 16.562], [0.249, 4.649, 13.68], [1.11, 10.274, 11.39], [2.333, 3.466, 15.03], [9.072, 3.16, 13.104]]}, "structure_after_r2SCAN": {"cell_angstrom": [10.5, 10.5, 28.0], "elements": "O O Si O O O O O O Si Si O Si Si Si O O O Si O O O Si O O O Si Si O O Si O O O Si O Si O O Si O O O O O Si O Si O Si Si O O Si Si Si O O O O O Si O O O O Si Si O O O O Hf O O Hf Hf O O Hf O O O Hf O O O O O O O O O Hf O O O Hf Hf O O Hf O Hf O O Hf O Hf O Hf O O O Hf O Hf Hf O O O O O Hf Hf O Hf Hf Hf Hf O O O O O O Hf O O O O Hf O O Lu O O O Lu Lu O O O Lu", "tags": "0111101110000010111110111110000101101110001000100110001101101110110101012112212111112221121122221122211112222121211112222211211211111122112222221111111111", "positions_angstrom": [[4.499, 5.243, 8.215], [1.747, 2.559, 10.025], [6.55, 4.699, 14.267], [9.561, 9.755, 15.118], [9.163, 1.757, 14.68], [5.368, 9.921, 8.045], [1.555, 6.804, 12.334], [4.301, 8.496, 14.658], [0.063, 5.596, 10.512], [0.792, 3.009, 8.866], [7.914, 2.068, 6.591], [8.447, 5.785, 8.725], [2.76, 0.124, 5.851], [0.438, 2.083, 6.081], [9.256, 4.897, 9.893], [2.792, 8.955, 5.438], [0.754, 2.042, 13.34], [0.635, 8.016, 10.171], [1.33, 6.619, 10.784], [8.081, 4.691, 11.024], [7.145, 9.533, 11.636], [0.823, 3.657, 5.696], [6.739, 5.569, 11.518], [3.36, 9.671, 9.797], [3.579, 9.737, 16.906], [8.289, 1.473, 11.898], [2.993, 2.782, 11.024], [3.788, 9.513, 8.239], [1.086, 4.467, 8.147], [6.609, 2.054, 5.586], [2.963, 7.455, 6.268], [5.536, 5.876, 10.474], [4.731, 3.863, 5.961], [6.512, 0.871, 10.003], [4.162, 5.282, 9.794], [4.02, 1.155, 5.432], [1.542, 3.471, 13.596], [7.403, 6.943, 12.059], [6.124, 4.644, 12.673], [8.201, 5.135, 7.268], [9.337, 1.757, 5.838], [6.716, 5.608, 6.699], [1.549, 8.78, 14.306], [8.079, 3.522, 7.295], [2.84, 0.066, 7.47], [6.01, 0.874, 8.461], [4.066, 3.713, 10.264], [5.057, 2.26, 6.119], [9.622, 5.495, 6.497], [7.805, 0.33, 10.905], [2.798, 10.23, 11.206], [3.342, 8.028, 7.745], [1.396, 0.926, 5.391], [5.08, 5.308, 6.686], [3.082, 9.282, 13.984], [7.823, 8.42, 12.565], [7.493, 1.018, 7.782], [9.201, 10.102, 10.255], [3.408, 1.261, 11.413], [1.676, 6.366, 6.285], [2.749, 6.076, 10.089], [2.276, 9.016, 17.5], [9.801, 3.381, 9.529], [4.261, 6.503, 5.888], [3.392, 9.318, 12.376], [9.535, 8.511, 12.323], [0.707, 5.04, 6.635], [10.377, 9.221, 10.982], [0.707, 1.94, 7.663], [2.634, 3.584, 12.37], [5.08, 1.998, 7.732], [5.622, 3.579, 14.978], [9.235, 4.546, 20.86], [3.951, 4.576, 16.931], [5.956, 0.727, 14.121], [3.983, 1.959, 21.966], [7.483, 1.96, 21.968], [0.79, 1.698, 16.352], [5.732, 5.908, 22.341], [0.636, 0.473, 14.807], [2.222, 1.968, 18.445], [5.754, 2.062, 18.562], [10.492, 7.024, 16.183], [9.246, 8.564, 16.926], [0.479, 8.682, 20.584], [9.236, 3.104, 22.39], [3.983, 8.682, 20.581], [6.133, 6.167, 14.766], [9.272, 4.796, 18.679], [3.987, 5.96, 20.382], [8.121, 4.284, 14.306], [2.763, 0.366, 14.396], [7.477, 8.68, 20.583], [9.228, 9.794, 20.867], [7.481, 5.962, 20.382], [9.228, 0.66, 22.34], [2.158, 4.87, 18.669], [0.408, 5.973, 18.04], [5.731, 9.798, 20.87], [7.487, 3.431, 20.574], [2.232, 3.101, 22.384], [0.43, 0.837, 18.262], [5.151, 7.27, 17.339], [5.718, 3.439, 17.101], [9.396, 7.286, 18.516], [0.483, 5.962, 20.381], [5.736, 4.548, 20.859], [5.732, 0.663, 22.347], [0.48, 7.205, 21.97], [9.219, 9.957, 18.597], [3.981, 7.206, 21.97], [4.106, 2.001, 16.588], [9.227, 8.35, 22.395], [5.746, 4.949, 18.729], [7.647, 0.395, 14.956], [2.218, 9.948, 18.858], [7.662, 5.975, 18.235], [0.481, 1.958, 21.964], [2.231, 5.906, 22.337], [3.985, 3.43, 20.572], [2.231, 0.659, 22.337], [0.479, 0.711, 20.381], [7.409, 8.7, 14.094], [7.388, 0.704, 18.223], [7.478, 7.206, 21.971], [0.514, 4.378, 16.73], [2.256, 3.369, 16.979], [2.231, 9.793, 20.865], [5.977, 7.893, 15.628], [3.956, 6.058, 18.267], [2.265, 7.419, 17.848], [0.837, 9.612, 16.926], [9.252, 1.918, 18.138], [7.212, 1.83, 16.471], [3.989, 0.711, 20.383], [2.231, 8.349, 22.393], [4.074, 0.736, 18.257], [7.361, 9.76, 16.626], [7.478, 0.712, 20.384], [0.483, 3.431, 20.57], [5.728, 8.352, 22.399], [2.235, 4.545, 20.859], [9.232, 5.908, 22.339], [5.734, 3.106, 22.385], [0.348, 7.04, 14.008], [7.438, 4.492, 16.899], [5.718, 10.057, 18.763], [7.711, 7.26, 16.668], [4.308, 1.914, 14.455], [9.124, 3.233, 16.42], [0.372, 4.583, 13.591], [1.142, 10.212, 11.352], [2.495, 3.357, 14.886], [9.208, 3.04, 12.956]]}, "run_times": ["melt and quench of 2 cells with the learned potential PET-MAD, 64 runs (154 atoms): 1,735 to 4,875 s each on 4 vCPUs (AMD EPYC, Intel Xeon).", "r²SCAN relaxation, 128 runs (154 atoms): 93 to 988 s each on 16 vCPUs (AMD EPYC, Intel Xeon).", "HSE06 single point, 4 runs (154 atoms): 385 to 633 s each on 16 vCPUs (AMD EPYC, Intel Xeon)."]}